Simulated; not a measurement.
{"formula": "Cs3AsO3S", "space_group": "P2_1/m", "property": "relaxed structure and formation energy", "method": {"name": "r²SCAN+rVV10", "program": "dft"}, "notes": ["A learned potential took the relaxation's first steps, and DFT finished it. No distortion of lower symmetry was looked for, except any that an order of spins or orbitals brings, so the crystal may be unstable against one.", "The hull is built from a list of measured and predicted phases of these elements, in the same method. Most of those were relaxed by a learned potential and then loosely by DFT, which in a few left the potential's cell as it was.", "A label such as Cs1 counts that element's sites, in the structure's order.", "Our list of phases has no other structure of this formula, so none was compared.", "The gap in r²SCAN+rVV10 is typically 20 to 30% too narrow, by our tests."], "structure": {"cell": {"a": 6.778, "b": 6.322, "c": 9.532, "beta": 98.47}, "sites": [["Cs", "2e", 0.1747, 0.25, 0.0279], ["Cs", "2e", 0.2367, 0.25, 0.5096], ["Cs", "2e", 0.7019, 0.25, 0.2413], ["As", "2e", 0.8139, 0.25, 0.7112], ["O", "2e", 0.7023, 0.25, 0.5406], ["O", "4f", 0.0411, 0.532, 0.2556], ["S", "2e", 0.5891, 0.25, 0.8551]], "relaxed_in": "r²SCAN+rVV10", "before_relaxation": {"source": "a guess, made by putting other elements into another crystal's structure, and relaxing or resizing it with learned potentials", "space_group": "P2_1/m", "cell": {"a": 6.945, "b": 6.41, "c": 9.544, "beta": 99.07}, "sites": [["Cs", "2e", 0.1817, 0.25, 0.0289], ["Cs", "2e", 0.2403, 0.25, 0.5079], ["Cs", "2e", 0.7144, 0.25, 0.2375], ["As", "2e", 0.8148, 0.25, 0.7118], ["O", "2e", 0.7122, 0.25, 0.539], ["O", "4f", 0.0443, 0.5349, 0.2508], ["S", "2e", 0.5875, 0.25, 0.8492]]}}, "values": {"formation_energy_eV_per_atom": -1.745, "energy_above_hull_meV_per_atom": 0, "cohesive_energy_eV_per_atom": 3.87, "band_gap_eV": 4.1, "gap_is_direct": true, "least_direct_gap_eV": 4.1, "density_g_per_cm3": 4.55, "volume_Å3_per_atom": 25.25, "magnetic_order": "none", "dimensions_of_bonding": 3, "is_polar": false, "nearest_neighbours_Å": {"As–O": 1.69, "As–S": 2.2, "Cs–O": 2.85}, "neighbours": {"Cs1": "4 O (2 at 3.05 and 2 at 3.19 Å) and 3 S (1 at 3.46 and 2 at 3.64 Å) [1 more S at 4.07 Å]", "Cs2": "8 O at 3.13 to 3.68 Å and 1 S at 3.77 Å", "Cs3": "3 O (1 at 2.85 and 2 at 2.90 Å) and 3 S (1 at 3.65 and 2 at 3.77 Å)", "As": "3 O (1 at 1.69 and 2 at 1.70 Å) and 1 S at 2.20 Å [AsO₃S tetrahedron]", "O1": "1 As at 1.69 Å and 5 Cs (4 at 2.85 to 3.23 and 1 at 3.68 Å)", "O2": "1 As at 1.70 Å and 5 Cs at 2.90 to 3.42 Å", "S": "1 As at 2.20 Å and 7 Cs at 3.46 to 3.77 Å"}, "shortest_distances_of_other_pairs_Å": {"Cs–As": 3.59, "Cs–Cs": 3.84}, "lowest_mixture_of_other_formulas": [{"formula": "Cs3AsO4", "space_group": "Pnma", "share_of_atoms": 0.611, "formation_energy_eV_per_atom": -1.923, "structure_is_from": "the Materials Project"}, {"formula": "Cs3AsS3", "space_group": "P2_1/c", "share_of_atoms": 0.251, "formation_energy_eV_per_atom": -1.158, "structure_is_by_analogy": true}, {"formula": "Cs2SO4", "space_group": "Pnma", "share_of_atoms": 0.121, "formation_energy_eV_per_atom": -2.108, "structure_is_from": "the Materials Project"}, {"formula": "Cs3As11", "space_group": "C2/c", "share_of_atoms": 0.016, "formation_energy_eV_per_atom": -0.371, "structure_is_from": "the Materials Project"}], "energy_above_that_mixture_meV_per_atom": -17}, "notes_on_the_results": {"notes": ["The formation energy is relative to bcc Cs, grey As, O₂ molecules and orthorhombic S₈.", "The relaxed crystal is itself among the listed phases, one built by analogy with a form of K₃AsO₃S.", "No moments survive from a start with parallel spins.", "The band gap is direct, at Γ."], "on_the_method": {"known_error": "On compounds with a large volume per atom in our tests, it missed measured formation enthalpies by 0.06 eV per atom and volumes by 1.7% on average. Its competing phases and elements may have used any of our builds. Put on one zero, their energies agreed within 0.13 meV per atom in nine of ten, but about one magnetic run in fifty ended in another state."}}, "run_times": {"relaxation_and_ground_state": ["The learned potential PET-MAD, first guess at the structure, which DFT may not use (16 atoms): 12 s on 4 vCPUs (Intel Xeon).", "r²SCAN+rVV10 single point (16 atoms, 24 k-points, spin-polarised): 18 s on 4 vCPUs (AMD EPYC).", "r²SCAN+rVV10 single point (16 atoms, 96 k-points): 9 s on 16 vCPUs (AMD EPYC).", "r²SCAN+rVV10 relaxation (16 atoms, 24 k-points, 5 steps): 30 s on 16 vCPUs (Intel Xeon).", "r²SCAN+rVV10 single point with band energies (16 atoms, 24 k-points, bands at 72 k-points): 11 s on 16 vCPUs (AMD EPYC).", "r²SCAN+rVV10 single point with band energies (16 atoms, 24 k-points, bands at 11 k-points): 16 s on 4 vCPUs (AMD EPYC).", "Together these used 16 vCPU-minutes."]}}